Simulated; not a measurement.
{"series": "The ions of Mo(CO)3L (L neutral), in the gas", "what_changes": "the ligand L", "about": "These values are gathered from the members' own records, and the series may have further members that aren't given here. A pair of members is compared in the methods that have both. The methods disagree on it if two put it in opposite orders, each by more than any stated margin, and it's otherwise too close to tell if one is within that margin. Signs are counted likewise. A percentage is null where the mean size is within the margin. Agreement between methods doesn't show that they're right.", "quantities": [{"quantity": "the vertical ionisation energy, in eV", "methods_and_checks": ["Single points in PySCF, in a triple-zeta basis with diffuse functions (quadruple zeta for CCSD(T)), on ωB97X-D3(BJ) structures, with a shared spin–orbit shift and, unless the value is vertical, zero-point energy. A member may never have been made. The check that follows covers only the members that are marked as within it. On 24 measured vertical ionisation energies of transition metals' compounds (d⁰ and d¹⁰ halides and oxides, metallocenes and two carbonyls), ωB97M-V is off by a mean of 0.22 eV (2.3%), which passes the limit of 5% that was set beforehand, as do its trends."], "members": [{"member": "Mo(C6H6)(CO)3 (L = C6H6, benzene)", "ωB97M-V": 7.35, "PBE0-D3(BJ)": 7.57, "r²SCAN-D4": 7.65, "B2GP-PLYP-D3(BJ)": 7.74}, {"member": "Mo(PhEt)(CO)3 (L = PhEt, ethylbenzene)", "ωB97M-V": 7.2, "PBE0-D3(BJ)": 7.41, "r²SCAN-D4": 7.49, "B2GP-PLYP-D3(BJ)": 7.59}, {"member": "Mo(cod)(CO)3 (L = cod, 1,5-cyclooctadiene)", "ωB97M-V": 6.91, "PBE0-D3(BJ)": 7.12, "r²SCAN-D4": 7.2, "B2GP-PLYP-D3(BJ)": 7.3}, {"member": "Mo(C4H6)(CO)3 (L = C4H6, butadiene)", "ωB97M-V": 7.54, "PBE0-D3(BJ)": 7.74, "r²SCAN-D4": 7.81, "B2GP-PLYP-D3(BJ)": 7.87}, {"member": "Mo(C2H4)(CO)3 (L = C2H4, ethylene)", "ωB97M-V": 7.62, "PBE0-D3(BJ)": 7.84, "r²SCAN-D4": 7.91, "B2GP-PLYP-D3(BJ)": 7.98, "CCSD(T)": 7.83}, {"member": "Mo(CO)3(CNMe) (L = CNMe, methyl isocyanide)", "note": "It's within the check.", "ωB97M-V": 7.21, "PBE0-D3(BJ)": 7.48, "r²SCAN-D4": 7.55, "B2GP-PLYP-D3(BJ)": 7.59}, {"member": "Mo(CO)3(PF3) (L = PF3, trifluorophosphine)", "ωB97M-V": 8.3, "PBE0-D3(BJ)": 8.52, "r²SCAN-D4": 8.59, "B2GP-PLYP-D3(BJ)": 8.68}, {"member": "Mo(CO)3(PH3) (L = PH3, phosphine)", "ωB97M-V": 7.61, "PBE0-D3(BJ)": 7.83, "r²SCAN-D4": 7.9, "B2GP-PLYP-D3(BJ)": 7.98, "CCSD(T)": 7.84}, {"member": "Mo(CO)3(PMe3) (L = PMe3, trimethylphosphine)", "ωB97M-V": 7.21, "PBE0-D3(BJ)": 7.4, "r²SCAN-D4": 7.45, "B2GP-PLYP-D3(BJ)": 7.58}, {"member": "Mo(CO)3(NH3) (L = NH3, ammine)", "ωB97M-V": 7.29, "PBE0-D3(BJ)": 7.5, "r²SCAN-D4": 7.54, "B2GP-PLYP-D3(BJ)": 7.67, "CCSD(T)": 7.54}], "agreement": {"margin": 0.05, "all methods": {"on_each_member's_sign": {"agree": 10, "disagree": 0}, "on_each_pair's_order": {"agree": 39, "disagree": 0, "too_close_to_tell": 6}}, "PBE0-D3(BJ) against ωB97M-V": {"on_each_member's_sign": {"agree": 10, "disagree": 0}, "on_each_pair's_order": {"agree": 40, "disagree": 0, "too_close_to_tell": 5}, "mean_difference": 0.217, "mean_absolute_difference_as_percent_of_the_mean_size": 2.9, "mean_absolute_difference_in_changes_between_members_as_percent_of_their_mean_size": 5.1}, "r²SCAN-D4 against ωB97M-V": {"on_each_member's_sign": {"agree": 10, "disagree": 0}, "on_each_pair's_order": {"agree": 39, "disagree": 0, "too_close_to_tell": 6}, "mean_difference": 0.285, "mean_absolute_difference_as_percent_of_the_mean_size": 3.8, "mean_absolute_difference_in_changes_between_members_as_percent_of_their_mean_size": 7.3}, "B2GP-PLYP-D3(BJ) against ωB97M-V": {"on_each_member's_sign": {"agree": 10, "disagree": 0}, "on_each_pair's_order": {"agree": 41, "disagree": 0, "too_close_to_tell": 4}, "mean_difference": 0.374, "mean_absolute_difference_as_percent_of_the_mean_size": 5.0, "mean_absolute_difference_in_changes_between_members_as_percent_of_their_mean_size": 4.8}, "CCSD(T) against ωB97M-V": {"on_each_member's_sign": {"agree": 3, "disagree": 0}, "on_each_pair's_order": {"agree": 2, "disagree": 0, "too_close_to_tell": 1}, "mean_difference": 0.23, "mean_absolute_difference_as_percent_of_the_mean_size": 3.1, "mean_absolute_difference_in_changes_between_members_as_percent_of_their_mean_size": 12.1}}}, {"quantity": "the adiabatic ionisation energy, in eV", "methods_and_checks": ["Single points in PySCF, in a triple-zeta basis with diffuse functions (quadruple zeta for CCSD(T)), on ωB97X-D3(BJ) structures, with a shared spin–orbit shift and, unless the value is vertical, zero-point energy. A member may never have been made. Each ion has the lowest form that any start reached. Other isomers weren't searched for, and may lie lower. The check that follows covers only the members that are marked as within it. On 23 measured adiabatic ionisation energies of transition metals' compounds (small oxides, carbonyls, Cp compounds and three monofluorides), ωB97M-V is off by a mean of 0.22 eV (2.9%), which passes the limit of 5% that was set beforehand, as do its trends."], "members": [{"member": "Mo(C6H6)(CO)3 (L = C6H6, benzene)", "ωB97M-V": 6.96, "PBE0-D3(BJ)": 7.25, "r²SCAN-D4": 7.35, "B2GP-PLYP-D3(BJ)": 7.43}, {"member": "Mo(PhEt)(CO)3 (L = PhEt, ethylbenzene)", "ωB97M-V": 6.83, "PBE0-D3(BJ)": 7.09, "r²SCAN-D4": 7.2, "B2GP-PLYP-D3(BJ)": 7.29}, {"member": "Mo(cod)(CO)3 (L = cod, 1,5-cyclooctadiene)", "note": "ωB97M-V lies 0.32 eV outside the other functionals' range for this value, so the main value is unsure. In smaller compounds of transition metals where it did so, CCSD(T) usually lay towards the others.", "ωB97M-V": 6.59, "PBE0-D3(BJ)": 6.91, "r²SCAN-D4": 7.06, "B2GP-PLYP-D3(BJ)": 7.1}, {"member": "Mo(C4H6)(CO)3 (L = C4H6, butadiene)", "ωB97M-V": 7.18, "PBE0-D3(BJ)": 7.47, "r²SCAN-D4": 7.58, "B2GP-PLYP-D3(BJ)": 7.62}, {"member": "Mo(C2H4)(CO)3 (L = C2H4, ethylene)", "ωB97M-V": 7.25, "PBE0-D3(BJ)": 7.61, "r²SCAN-D4": 7.75, "B2GP-PLYP-D3(BJ)": 7.74, "CCSD(T)": 7.57}, {"member": "Mo(CO)3(CNMe) (L = CNMe, methyl isocyanide)", "note": "ωB97M-V lies 0.39 eV outside the other functionals' range for this value, so the main value is unsure. In smaller compounds of transition metals where it did so, CCSD(T) usually lay towards the others.", "ωB97M-V": 6.89, "PBE0-D3(BJ)": 7.27, "r²SCAN-D4": 7.42, "B2GP-PLYP-D3(BJ)": 7.41}, {"member": "Mo(CO)3(PF3) (L = PF3, trifluorophosphine)", "note": "ωB97M-V lies 0.33 eV outside the other functionals' range for this value, so the main value is unsure. In smaller compounds of transition metals where it did so, CCSD(T) usually lay towards the others.", "ωB97M-V": 7.81, "PBE0-D3(BJ)": 8.15, "r²SCAN-D4": 8.24, "B2GP-PLYP-D3(BJ)": 8.3}, {"member": "Mo(CO)3(PH3) (L = PH3, phosphine)", "ωB97M-V": 7.22, "PBE0-D3(BJ)": 7.54, "r²SCAN-D4": 7.67, "B2GP-PLYP-D3(BJ)": 7.71, "CCSD(T)": 7.54}, {"member": "Mo(CO)3(PMe3) (L = PMe3, trimethylphosphine)", "ωB97M-V": 6.79, "PBE0-D3(BJ)": 7.02, "r²SCAN-D4": 7.11, "B2GP-PLYP-D3(BJ)": 7.22}, {"member": "Mo(CO)3(NH3) (L = NH3, ammine)", "note": "ωB97M-V is 0.37 eV from CCSD(T) for this value, so the main value is unsure.", "ωB97M-V": 6.9, "PBE0-D3(BJ)": 7.24, "r²SCAN-D4": 7.37, "B2GP-PLYP-D3(BJ)": 7.43, "CCSD(T)": 7.27}], "agreement": {"margin": 0.05, "all methods": {"on_each_member's_sign": {"agree": 10, "disagree": 0}, "on_each_pair's_order": {"agree": 38, "disagree": 1, "too_close_to_tell": 6}}, "PBE0-D3(BJ) against ωB97M-V": {"on_each_member's_sign": {"agree": 10, "disagree": 0}, "on_each_pair's_order": {"agree": 39, "disagree": 0, "too_close_to_tell": 6}, "mean_difference": 0.313, "mean_absolute_difference_as_percent_of_the_mean_size": 4.4, "mean_absolute_difference_in_changes_between_members_as_percent_of_their_mean_size": 14.3}, "r²SCAN-D4 against ωB97M-V": {"on_each_member's_sign": {"agree": 10, "disagree": 0}, "on_each_pair's_order": {"agree": 38, "disagree": 1, "too_close_to_tell": 6}, "mean_difference": 0.433, "mean_absolute_difference_as_percent_of_the_mean_size": 6.1, "mean_absolute_difference_in_changes_between_members_as_percent_of_their_mean_size": 20.1}, "B2GP-PLYP-D3(BJ) against ωB97M-V": {"on_each_member's_sign": {"agree": 10, "disagree": 0}, "on_each_pair's_order": {"agree": 39, "disagree": 0, "too_close_to_tell": 6}, "mean_difference": 0.483, "mean_absolute_difference_as_percent_of_the_mean_size": 6.9, "mean_absolute_difference_in_changes_between_members_as_percent_of_their_mean_size": 10.4}, "CCSD(T) against ωB97M-V": {"on_each_member's_sign": {"agree": 3, "disagree": 0}, "on_each_pair's_order": {"agree": 2, "disagree": 0, "too_close_to_tell": 1}, "mean_difference": 0.337, "mean_absolute_difference_as_percent_of_the_mean_size": 4.7, "mean_absolute_difference_in_changes_between_members_as_percent_of_their_mean_size": 14.3}}}, {"quantity": "the adiabatic electron affinity, in eV", "methods_and_checks": ["Single points in PySCF, in a triple-zeta basis with diffuse functions (quadruple zeta for CCSD(T)), on ωB97X-D3(BJ) structures, with a shared spin–orbit shift and, unless the value is vertical, zero-point energy. A member may never have been made. Each ion has the lowest form that any start reached. Other isomers weren't searched for, and may lie lower. The check that follows covers only the members that are marked as within it. On 36 measured adiabatic electron affinities of transition metals' compounds (mostly oxides and carbonyls, with only two halides), ωB97M-V is off by a mean of 0.20 eV (9.8%), which passes the limit of 12% that was set beforehand, as do its trends."], "members": [{"member": "Mo(C6H6)(CO)3 (L = C6H6, benzene)", "ωB97M-V": 0.23, "PBE0-D3(BJ)": 0.43, "r²SCAN-D4": 0.6, "B2GP-PLYP-D3(BJ)": 0.34}, {"member": "Mo(PhEt)(CO)3 (L = PhEt, ethylbenzene)", "ωB97M-V": 0.2, "PBE0-D3(BJ)": 0.39, "r²SCAN-D4": 0.56, "B2GP-PLYP-D3(BJ)": 0.31}, {"member": "Mo(cod)(CO)3 (L = cod, 1,5-cyclooctadiene)", "ωB97M-V": 1.33, "PBE0-D3(BJ)": 1.44, "r²SCAN-D4": 1.51, "B2GP-PLYP-D3(BJ)": 1.45}, {"member": "Mo(C4H6)(CO)3 (L = C4H6, butadiene)", "ωB97M-V": 1.59, "PBE0-D3(BJ)": 1.72, "r²SCAN-D4": 1.79, "B2GP-PLYP-D3(BJ)": 1.7}, {"member": "Mo(C2H4)(CO)3 (L = C2H4, ethylene)", "ωB97M-V": 1.45, "PBE0-D3(BJ)": 1.61, "r²SCAN-D4": 1.71, "B2GP-PLYP-D3(BJ)": 1.59, "CCSD(T)": 1.6}, {"member": "Mo(CO)3(CNMe) (L = CNMe, methyl isocyanide)", "ωB97M-V": 1.05, "PBE0-D3(BJ)": 1.27, "r²SCAN-D4": 1.44, "B2GP-PLYP-D3(BJ)": 1.21}, {"member": "Mo(CO)3(PF3) (L = PF3, trifluorophosphine)", "ωB97M-V": 1.73, "PBE0-D3(BJ)": 1.87, "r²SCAN-D4": 1.99, "B2GP-PLYP-D3(BJ)": 1.89}, {"member": "Mo(CO)3(PH3) (L = PH3, phosphine)", "ωB97M-V": 1.05, "PBE0-D3(BJ)": 1.23, "r²SCAN-D4": 1.35, "B2GP-PLYP-D3(BJ)": 1.26, "CCSD(T)": 1.25}, {"member": "Mo(CO)3(PMe3) (L = PMe3, trimethylphosphine)", "ωB97M-V": 0.88, "PBE0-D3(BJ)": 1.03, "r²SCAN-D4": 1.15, "B2GP-PLYP-D3(BJ)": 1.09}, {"member": "Mo(CO)3(NH3) (L = NH3, ammine)", "ωB97M-V": 0.6, "PBE0-D3(BJ)": 0.83, "r²SCAN-D4": 0.89, "B2GP-PLYP-D3(BJ)": 0.84, "CCSD(T)": 0.83}], "agreement": {"margin": 0.05, "all methods": {"on_each_member's_sign": {"agree": 10, "disagree": 0}, "on_each_pair's_order": {"agree": 43, "disagree": 0, "too_close_to_tell": 2}}, "PBE0-D3(BJ) against ωB97M-V": {"on_each_member's_sign": {"agree": 10, "disagree": 0}, "on_each_pair's_order": {"agree": 43, "disagree": 0, "too_close_to_tell": 2}, "mean_difference": 0.171, "mean_absolute_difference_as_percent_of_the_mean_size": 16.9, "mean_absolute_difference_in_changes_between_members_as_percent_of_their_mean_size": 7.4}, "r²SCAN-D4 against ωB97M-V": {"on_each_member's_sign": {"agree": 10, "disagree": 0}, "on_each_pair's_order": {"agree": 43, "disagree": 0, "too_close_to_tell": 2}, "mean_difference": 0.288, "mean_absolute_difference_as_percent_of_the_mean_size": 28.5, "mean_absolute_difference_in_changes_between_members_as_percent_of_their_mean_size": 12.9}, "B2GP-PLYP-D3(BJ) against ωB97M-V": {"on_each_member's_sign": {"agree": 10, "disagree": 0}, "on_each_pair's_order": {"agree": 43, "disagree": 0, "too_close_to_tell": 2}, "mean_difference": 0.157, "mean_absolute_difference_as_percent_of_the_mean_size": 15.5, "mean_absolute_difference_in_changes_between_members_as_percent_of_their_mean_size": 8.7}, "CCSD(T) against ωB97M-V": {"on_each_member's_sign": {"agree": 3, "disagree": 0}, "on_each_pair's_order": {"agree": 3, "disagree": 0}, "mean_difference": 0.193, "mean_absolute_difference_as_percent_of_the_mean_size": 18.7, "mean_absolute_difference_in_changes_between_members_as_percent_of_their_mean_size": 9.4}}}, {"quantity": "the peak of the total cross section for ionisation by electrons, in Å²", "methods_and_checks": ["The binary-encounter-Bethe (BEB) model, on PySCF's Hartree–Fock orbitals with its threshold moved to DFT's ionisation energy, or on G₀W₀'s levels from ωB97X-D3(BJ). Both have core potentials beyond Ne. On 1 measured peak cross section of a transition metal's compound, BEB on Hartree–Fock's levels is off by 0.30 Å² (2.0%), but that is too few to judge."], "members": [{"member": "Mo(C6H6)(CO)3 (L = C6H6, benzene)", "BEB on Hartree–Fock's levels": 25.5, "BEB on G₀W₀'s levels": 29.8}, {"member": "Mo(PhEt)(CO)3 (L = PhEt, ethylbenzene)", "BEB on Hartree–Fock's levels": 30.4, "BEB on G₀W₀'s levels": 35.4}, {"member": "Mo(cod)(CO)3 (L = cod, 1,5-cyclooctadiene)", "BEB on Hartree–Fock's levels": 31.9, "BEB on G₀W₀'s levels": 37.4}, {"member": "Mo(C4H6)(CO)3 (L = C4H6, butadiene)", "BEB on Hartree–Fock's levels": 22.7, "BEB on G₀W₀'s levels": 26.0}, {"member": "Mo(C2H4)(CO)3 (L = C2H4, ethylene)", "BEB on Hartree–Fock's levels": 18.6, "BEB on G₀W₀'s levels": 21.6}, {"member": "Mo(CO)3(CNMe) (L = CNMe, methyl isocyanide)", "BEB on Hartree–Fock's levels": 20.1, "BEB on G₀W₀'s levels": 23.6}, {"member": "Mo(CO)3(PF3) (L = PF3, trifluorophosphine)", "BEB on Hartree–Fock's levels": 18.1, "BEB on G₀W₀'s levels": 21.2}, {"member": "Mo(CO)3(PH3) (L = PH3, phosphine)", "BEB on Hartree–Fock's levels": 18.3, "BEB on G₀W₀'s levels": 21.2}, {"member": "Mo(CO)3(PMe3) (L = PMe3, trimethylphosphine)", "BEB on Hartree–Fock's levels": 25.7, "BEB on G₀W₀'s levels": 30.0}, {"member": "Mo(CO)3(NH3) (L = NH3, ammine)", "BEB on Hartree–Fock's levels": 17.6, "BEB on G₀W₀'s levels": 20.2}], "agreement": {"BEB on G₀W₀'s levels against BEB on Hartree–Fock's levels": {"on_each_member's_sign": {"agree": 10, "disagree": 0}, "on_each_pair's_order": {"agree": 44, "disagree": 0, "too_close_to_tell": 1}, "mean_difference": 3.75, "mean_absolute_difference_as_percent_of_the_mean_size": 16.4, "mean_absolute_difference_in_changes_between_members_as_percent_of_their_mean_size": 18.6}}}, {"quantity": "the mean static electronic polarisability, in Å³", "methods_and_checks": ["ωB97M-V without its VV10 term, in PySCF, with all electrons in x2c-TZVPPall and diffuse functions. The polarisability is the electronic part alone, from the dipole in small static fields. The check that follows covers only the members that are marked as within it. On 16 measured polarisabilities (of hydrides, halides, three metallocenes and OsO4), ωB97M-V is off by a mean of 0.31 Å³ (3.6%), which passes the limit of 6% that was set beforehand, as do its trends."], "members": [{"member": "Mo(C6H6)(CO)3 (L = C6H6, benzene)", "ωB97M-V": 22.5}, {"member": "Mo(PhEt)(CO)3 (L = PhEt, ethylbenzene)", "ωB97M-V": 26.3}, {"member": "Mo(cod)(CO)3 (L = cod, 1,5-cyclooctadiene)", "ωB97M-V": 27.3}, {"member": "Mo(C4H6)(CO)3 (L = C4H6, butadiene)", "ωB97M-V": 20.9}, {"member": "Mo(C2H4)(CO)3 (L = C2H4, ethylene)", "ωB97M-V": 17.7}, {"member": "Mo(CO)3(CNMe) (L = CNMe, methyl isocyanide)", "ωB97M-V": 19.8}, {"member": "Mo(CO)3(PF3) (L = PF3, trifluorophosphine)", "ωB97M-V": 17.0}, {"member": "Mo(CO)3(PH3) (L = PH3, phosphine)", "ωB97M-V": 17.9}, {"member": "Mo(CO)3(PMe3) (L = PMe3, trimethylphosphine)", "ωB97M-V": 23.4}, {"member": "Mo(CO)3(NH3) (L = NH3, ammine)", "ωB97M-V": 14.9}]}]}